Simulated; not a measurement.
{"formula": "La6CSe3S2", "space_group": "C2/m", "property": "plasma frequency and Fermi velocity", "method": {"name": "r²SCAN+rVV10", "program": "The DFT code and BoltzTraP2 26.3.1", "known_error": "In our tests on 28 metals, its plasma frequencies missed the measured ones by 13% in the median and were mostly too high, most of all in the magnets Fe and FeSn, at 1.7 and 2.6 times the measured."}, "notes": ["BoltzTraP2 interpolated the bands from 553 irreducible k-points. The sums over the Fermi surface are at 300 K, without spin–orbit coupling. The plasma frequency is Drude's, unscreened. All electrons are taken to have one mean free path λ, which isn't calculated. Correlations that make electrons heavier are left out."], "values": {"plasma_frequency_eV": 3.25, "rms_fermi_velocity_1e5_m_per_s": 5.16, "resistivity_times_mean_free_path_1e-16_ohm_m2": 24.9, "lowest_plasma_frequency_eV": 2.83, "highest_plasma_frequency_eV": 3.46, "resistivity_times_mean_free_path_along_best_axis_1e-16_ohm_m2": 22.2, "resistivity_times_mean_free_path_along_worst_axis_1e-16_ohm_m2": 31.3}, "structure": {"cell": {"a": 7.211, "b": 12.483, "c": 7.345, "beta": 109.1}, "sites": [["La", "4i", 0.2369, 0, 0.7755], ["La", "8j", 0.2297, 0.156, 0.2213], ["C", "2a", 0, 0, 0], ["Se", "2d", 0, 0.5, 0.5], ["Se", "4h", 0, 0.1723, 0.5], ["S", "4g", 0, 0.3341, 0]], "relaxed_in": "r²SCAN+rVV10", "starting_structure": "a calculated one from the Alexandria database"}, "ground_state": {"method": "r²SCAN+rVV10", "program": "dft", "energy_above_hull_meV_per_atom": 0, "magnetic_order": "none"}, "notes_on_the_results": {"notes": ["The plasma frequency is 3.46 eV along b, 3.43 at 3° from a and 2.83 at 3° from the normal to the ab plane, with a root mean square of 3.25. On their own k-mesh, these sums have 0.40 states per eV and atom at the Fermi level.", "The resistivity times λ is 22.2 × 10⁻¹⁶ Ω m² along b, 23.0 at 6° from a and 31.3 at 6° from the normal to the ab plane, with a harmonic mean of 24.9."]}, "run_times": {"this_property": ["r²SCAN+rVV10 single point with band energies, 5 runs (12 atoms, 160 k-points): from 19 s (bands at 77 k-points) to 45 s (bands at 553 k-points) on 16 vCPUs (AMD EPYC), summing to 2.5 min.", "BoltzTraP2, band interpolation and Boltzmann transport, 3 runs (12 atoms): from 4 s (5 bands, 77 irreducible k-points) to 5 s (6 bands, 553 irreducible k-points) on 4 vCPUs (AMD EPYC), summing to 14 s.", "Together these used 40 vCPU-minutes."]}}